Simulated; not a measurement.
{"formula": "Ir3Cu", "space_group": "R-3m", "property": "Bader charges", "method": {"name": "r²SCAN, with Bader's analysis of the density", "program": "our DFT code", "known_error": "In our tests on over 100 crystals, our DFT code's and VASP's mean charges of an element differed by 0.01 e in the median, and by about 0.3 e at most, in perchlorates, where our DFT code's match a calculation with all the electrons."}, "notes": ["Sites are numbered by element in the order of the structure's list, and are given only where an element's atoms differ by 0.05 e or more.", "A Bader charge is not an oxidation state: in a salt it's usually smaller, and in an alloy it also counts how the atoms share the space.", "Our own script averages the atoms' charges, and gives any maximum of the density on a bond between two like atoms of a non-metal or metalloid to those atoms.", "Electrons between the atoms, as in an electride, count as an atom's unless the density has a maximum there.", "The values leave out spin–orbit coupling."], "values": {"mean_charges_e": {"Ir": -0.09, "Cu": 0.27}, "charges_of_unlike_sites_e": {"Ir1": 0.05, "Ir2": -0.16}, "mean_basin_volumes_Å3": {"Ir": 14.7, "Cu": 10.7}}, "structure": {"cell": {"a": 2.704, "c": 25.906}, "sites": [["Ir", "3a", 0, 0, 0], ["Ir", "6c", 0, 0, 0.2483], ["Cu", "3b", 0, 0, 0.5]], "relaxed_in": "r²SCAN", "starting_structure": "a calculated one from the Alexandria database"}, "ground_state": {"method": "r²SCAN", "program": "our DFT code", "energy_above_hull_meV_per_atom": 42, "magnetic_order": "none"}, "run_times": {"this_property": ["Our DFT code, r²SCAN single point with Bader charges (4 atoms, 4,563 k-points): 36 s on 4 vCPUs (AMD EPYC)."]}}